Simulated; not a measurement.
{"formula": "MgAuIn", "space_group": "P-62m", "property": "relaxed structure and formation energy", "method": {"name": "r²SCAN", "program": "our DFT code", "known_error": "On alloys and other crystals with few anions or none in our tests, it missed measured formation enthalpies by 0.05 eV per atom and volumes by 1.5% on average. Its competing phases and elements may have used any of our builds. Put on one zero, their energies agreed within 0.13 meV per atom in nine of ten, but about one magnetic run in fifty ended in another state."}, "notes": ["A learned potential took the relaxation's first steps, and DFT finished it. No distortion of lower symmetry was looked for, except any that an order of spins or orbitals brings, so the crystal may be unstable against one.", "The values with spin–orbit coupling rest on a further run, with no atom moved. All the others leave it out. In our tests on six compounds, our DFT code and VASP differed by 0.01 eV per atom on average in the coupling's effect on the formation energy.", "The hull is built from a list of measured and predicted phases of these elements, in the same method. Most of those were relaxed by a learned potential and then loosely by DFT, which in a few left the potential's cell as it was.", "In our tests the cohesive energies of 22 transition metals missed by 0.4 eV per atom on average, and a compound carries its elements' errors in proportion.", "The states at the Fermi level are averaged over about 0.1 eV.", "A label such as Au1 counts that element's sites, in the structure's order.", "The formation energy is relative to hcp Mg, fcc Au and tetragonal In."], "structure": {"cell": {"a": 7.533, "c": 3.739}, "sites": [["Mg", "3f", 0.2698, 0, 0], ["Au", "1b", 0, 0, 0.5], ["Au", "2c", "1/3", "2/3", 0], ["In", "3g", 0.6123, 0, 0.5]], "relaxed_in": "r²SCAN", "before_relaxation": {"source": "a calculated one from the Alexandria database", "space_group": "P-62m", "cell": {"a": 7.506, "c": 3.921}, "sites": [["Mg", "3f", 0.2642, 0, 0], ["Au", "1b", 0, 0, 0.5], ["Au", "2c", "1/3", "2/3", 0], ["In", "3g", 0.6039, 0, 0.5]]}}, "values": {"formation_energy_eV_per_atom": -0.395, "energy_above_hull_meV_per_atom": 69, "cohesive_energy_eV_per_atom": 2.91, "band_gap_eV": 0.0, "states_at_fermi_level_per_eV_per_atom": 0.37, "unenhanced_sommerfeld_coefficient_mJ_per_K2_per_mol_of_atoms": 0.87, "density_g_per_cm3": 9.11, "volume_Å3_per_atom": 20.41, "magnetic_order": "none", "formation_energy_with_spin_orbit_eV_per_atom": -0.407, "band_gap_with_spin_orbit_eV": 0.0, "states_at_fermi_level_with_spin_orbit_per_eV_per_atom": 0.38, "dimensions_of_bonding": 3, "is_polar": false, "nearest_neighbours_Å": {"Mg–Au": 2.76, "Au–In": 2.92}, "neighbours": {"Mg": "4 Au (2 at 2.76 and 2 at 2.78 Å) and 6 In (2 at 3.19 and 4 at 3.20 Å)", "Au1": "6 Mg at 2.76 Å and 3 In at 2.92 Å", "Au2": "3 Mg at 2.78 Å and 6 In at 2.99 Å", "In": "5 Au (1 at 2.92 and 4 at 2.99 Å) and 6 Mg (2 at 3.19 and 4 at 3.20 Å)"}, "shortest_distances_of_other_pairs_Å": {"Mg–Mg": 3.52, "Au–Au": 3.74, "In–In": 3.74}, "lowest_mixture_of_other_formulas": [{"formula": "MgAu3In5", "space_group": "C2/c", "share_of_atoms": 0.534, "formation_energy_eV_per_atom": -0.369, "structure_is_by_analogy": true}, {"formula": "Mg5Au3", "space_group": "I4/mcm", "share_of_atoms": 0.365, "formation_energy_eV_per_atom": -0.542, "structure_is_from": "Alexandria"}, {"formula": "Mg5Au2In4", "space_group": "Pbam", "share_of_atoms": 0.101, "formation_energy_eV_per_atom": -0.316, "structure_is_by_analogy": true}], "energy_above_that_mixture_meV_per_atom": 33}, "notes_on_the_results": {"notes": ["The crystal lies 69 meV per atom above another structure of this formula, one from Alexandria in space group F-43m. That structure has a formation energy of −0.464 eV per atom and 22.4 Å³ per atom, and is listed with 3 atoms in its primitive cell. On its own mesh of k-points, that structure's gap is zero in r²SCAN.", "No lower state came from starting with parallel spins."]}, "run_times": {"relaxation_and_ground_state": ["The learned potential PET-MAD, first guess at the structure, which DFT may not use (9 atoms): 11 s on 4 vCPUs (AMD EPYC).", "Our DFT code, r²SCAN single point, 5 runs (9 atoms): from 15 s (250 k-points, light settings) to 30 s (637 k-points) on 4 vCPUs (Intel Xeon), summing to 1.9 min.", "Our DFT code, r²SCAN relaxation (9 atoms, 250 k-points, 5 steps): 15 s on 4 vCPUs (AMD EPYC).", "Our DFT code, r²SCAN relaxation (9 atoms, 637 k-points, 4 steps): 12 s on 16 vCPUs (Intel Xeon).", "Our DFT code, r²SCAN single point with band energies (9 atoms, 297 k-points, bands at 132 k-points): 20 s on 16 vCPUs (Intel Xeon).", "Our DFT code, r²SCAN single point with density of states (9 atoms, 128 k-points, 1,024-point k-mesh for the density of states): 35 s on 4 vCPUs (Intel Xeon).", "Our DFT code, r²SCAN+SOC single point with density of states (9 atoms, 128 k-points, 1,024-point k-mesh for the density of states): 14 s on 16 vCPUs (AMD EPYC).", "Together these used 24 vCPU-minutes."]}}